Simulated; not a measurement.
{"property": "core-level binding energies and their shifts (XPS)", "surface": "amorphous SiO₂ with 4.1 OH per nm²", "species": "triazole (1,2,4-triazole), adsorbed whole. No atom of it is within bonding distance of the surface. It donates 1 hydrogen bond and accepts 2 hydrogen bonds.", "structure_from": "r²SCAN+rVV10 in our DFT code relaxed it, after a search with a learned potential. It's the lowest structure found in which the adsorbate stays whole, and its reactions, which may lead lower, weren't searched for. In that functional it lies at -1.26 eV from the clean slab and the free adsorbate.", "series": ["Core levels after adsorption of aromatic rings on amorphous SiO₂ with 4.1 OH per nm², changing the ring", "Core levels after adsorption of triazole on hydroxylated amorphous oxides, changing the oxide", "Core levels after adsorption of triazole on the metals, nitrides and oxides that meet in selective deposition, changing the surface", "Core levels after adsorption of triazole on amorphous SiO₂, changing how the surface is ended"], "slab": "The slab was cut from a glass that the learned potential PET-MAD-S 1.6 quenched from the melt, and that r²SCAN+rVV10 relaxed to zero stress. Its lower part is held, and the cut bonds there are capped with H or OH. That potential chose which silanols to condense, and annealed the top, and r²SCAN+rVV10 then chose among several forms. Here its cell has 60 O, 29 Si, 15 H, 2 C and 3 N in all, on 1.45 nm², which makes 0.69 of the added species per nm². This is one patch of 1.5 nm² of one glass, whose sites differ from each other and from other patches'. It has strained small rings, and hollows about 5 Å deep. The clean face is metastable, as a rearranged form of a slab of 101 atoms lies about 1.6 eV lower in r²SCAN+rVV10.", "definition": "A binding energy is the energy that takes one electron out of that atom's core shell, with the other electrons relaxed and the nuclei held, as in the main line of an X-ray photoelectron spectrum (XPS). It counts from the clean face's vacuum level, with the substrate's own lines held where they are on the clean face, as spectra are aligned in practice. A measured spectrum counts from the sample's Fermi level, and so lies several eV lower, so it's the distances between the lines here, the substrate's included, that compare with one. A shift is this line less the other, so that a positive one is a higher binding energy. Its initial-state part is the change in the depth of the shell's Kohn–Sham level without a hole, and its final-state part is the rest, which is negative where the hole is better screened. Satellites, multiplets and vibrations are left out.", "method": "Plane-wave PAW DFT in VASP 6.6.1, in r²SCAN, HSE06 and PBEsol, all on that one structure, with a cutoff of 450 eV, real-space projectors, Gaussian smearing of 0.05 eV, the Γ point, and the Coulomb kernel cut off across the vacuum. The PAW files are O, Si_GW, H, C and N_GW. Each energy is the difference of two self-consistent total energies, with and without the hole (ΔSCF). The hole is spherical and has no spin, and the rest of the core is frozen. The runs have no spin. The electron leaves the slab. Our own classical correction turns the thin slab, with a hole in every cell, into a thick solid with one hole. It treats the hole as a charge in a layered dielectric (after Komsa and Pasquarello, Phys. Rev. Lett. 110, 095505, 2013), whose permittivity is the slab's own answer to a field in r²SCAN. With a hole the bands' fillings are held, with few or no empty bands, so VASP's warnings of too few bands and of their order are expected. The energy is minimised until a step gains under 3 meV, or for at most 16 steps (twice, if those still gain over 30), in PBEsol from the ground state's orbitals, and then in each other functional from the last one's. That aims at the state which grows out of the ground state, though where the hole pulls an empty level down, electrons can drift into it. Charges are Bader's, from critic2, and count the hole's own. They're only a rough guide to a shift, since a hole makes its atom's basin swell, and the border between two atoms of one element moves easily. So a species' gain of Bader electrons overstates what the hole draws from the slab, most of all where its atom is bonded to the surface. A bond here is a distance within about 0.4 Å of the sum of two covalent radii.", "scale": "The calculation gives only differences, so each functional is made to match one measured line of each element, which no shift depends on: N 1s at 405.52 eV in NH3 gas (as given by Jana and Herbert, 2023); C 1s at 290.84 eV in CH4 gas (as given by Wang and Chong, 2025); O 1s at 539.9 eV in H2O gas (as given by Ozaki et al., 2016); Si 2p3/2 at 107.1 eV in SiH4 gas (our estimate from the 107.3 eV that Ozaki et al., 2016 give for Si 2p, which we take for the doublet's centre).", "known_errors": "Our lab check was on OH, water and small molecules on oxides, half of them on TiO₂. r²SCAN missed 14 measured shifts between two lines of one element in one sample by 0.30 eV on average, or 11% of their mean size (HSE06 by 0.31 eV and PBEsol by 0.29 eV), and by 1.1 at most, and had the right sign in 14 of the 14 of 0.2 eV or more. It missed 4 distances between lines of unlike elements by 0.34 eV on average, or 0.16% (HSE06 by 0.26 eV and PBEsol by 0.53 eV), and by 0.5 at most. That met our own marks. It had no case like this one, with such a species on this sort of substrate, so these values' errors may be larger. On the molecules by which we chose the PAW files, r²SCAN's shifts differed on average from those of all-electron PySCF, whose whole core relaxes, by 0.04 eV for N (1%; 8 molecules; 0.02 eV in the final-state part alone), 0.05 eV for C (1%; 10 molecules; 0.03 eV in the final-state part alone), 0.03 eV for O (2%; 8 molecules; 0.05 eV in the final-state part alone) and 0.18 eV for Si (7%; 6 molecules; 0.11 eV in the final-state part alone). In tests on a few insulators and semiconductors, a line moved by 0.03 eV on average and 0.16 at most with the holes twice as far apart, at the same coverage (21 holes, in PBEsol); by 0.03 eV on average and 0.10 at most with a thicker slab (9 holes, in PBEsol); by 0.01 eV on average and 0.08 at most with a finer k-mesh (15 holes, in PBEsol); by 0.03 eV on average and 0.13 at most with a cutoff of 600 eV and exact projectors (9 holes, in r²SCAN). Between our thin slabs of one compound, the distance of the substrate's own lines from each other varies by up to about 0.4 eV (0.7 in SrTiO₃). No shift of a surface species from a free molecule was checked against measurements, and such a one also has the error of the face's vacuum level. The lines are for this coverage, and include the field of the species in the other cells. In three PBEsol tests outside metals, a quarter of the coverage moved a line by 0.14 to 0.37 eV, or 14 to 27% of the species' change to the vacuum level. A line also depends on its structure: bonds 0.02 Å shorter moved one molecule's Hf 4f by 0.22 eV.", "substrate": {"about": "Its own lines are of a hole on one atom near the clean slab's middle, which is only 5 Å under its outermost atoms, moved by their initial-state shifts to the mean of that element's atoms there.", "binding_energy_eV": {"Si 2p3/2": {"r²SCAN": 108.86, "HSE06": 108.91, "PBEsol": 108.59}, "O 1s": {"r²SCAN": 538.2, "HSE06": 538.17, "PBEsol": 538.16}}, "standard_deviation_of_those_atoms'_levels_in_r²SCAN_eV": {"Si": 0.18, "O": 0.16}, "electronic_permittivity_in_the_slab's_middle_in_r²SCAN": 2.3, "change_of_the_vacuum_level_from_the_clean_face's_in_r²SCAN_eV": -0.13}, "lines": [{"line": "N 1s", "atom": "N1", "which_is": "N in triazole (which has no bond to the surface), bonded to C and N", "atoms_like_it_with_itself": 1, "bond_lengths_ang": {"C": [1.32], "N": [1.35]}, "hydrogen_bonds": ["accepted from O, 1.89 Å from the H"], "height_over_the_clean_face's_outermost_heavy_atom_ang": -0.4, "binding_energy_eV": {"r²SCAN": 405.99, "HSE06": 406.04, "PBEsol": 406.07}, "shifts": [{"from": "free triazole's N bonded to C and N", "eV": {"r²SCAN": 0.2, "HSE06": 0.16, "PBEsol": 0.16}, "initial-state_part_in_r²SCAN_eV": 1.07, "final-state_part_in_r²SCAN_eV": -0.87}], "in_r²SCAN": {"bader_charge_without_and_with_the_hole_e": [-0.75, -0.74], "species'_gain_of_bader_electrons_with_the_hole": 0.11, "correction_for_the_hole's_images_already_included_eV": 2.32}}, {"line": "C 1s", "atom": "C2", "which_is": "C in triazole (which has no bond to the surface), bonded to H and 2 N", "atoms_like_it_with_itself": 1, "bond_lengths_ang": {"H": [1.08], "N": [1.32, 1.36]}, "height_over_the_clean_face's_outermost_heavy_atom_ang": -0.4, "binding_energy_eV": {"r²SCAN": 292.35, "HSE06": 292.43, "PBEsol": 292.32}, "shifts": [{"from": "free triazole's C bonded to H and 2 N (the one at 292.12 eV in r²SCAN, 1.32 and 1.36 Å from its heavy neighbours)", "eV": {"r²SCAN": 0.23, "HSE06": 0.22, "PBEsol": 0.16}, "initial-state_part_in_r²SCAN_eV": 1.06, "final-state_part_in_r²SCAN_eV": -0.83}], "in_r²SCAN": {"bader_charge_without_and_with_the_hole_e": [1.08, -0.21], "species'_gain_of_bader_electrons_with_the_hole": 0.1, "correction_for_the_hole's_images_already_included_eV": 2.32}}, {"line": "C 1s", "atom": "C3", "which_is": "C in triazole (which has no bond to the surface), bonded to H and 2 N", "atoms_like_it_with_itself": 1, "bond_lengths_ang": {"H": [1.08], "N": [1.33, 1.33]}, "height_over_the_clean_face's_outermost_heavy_atom_ang": -0.3, "binding_energy_eV": {"r²SCAN": 292.88, "HSE06": 292.98, "PBEsol": 292.83}, "shifts": [{"from": "free triazole's C bonded to H and 2 N (the one at 292.76 eV in r²SCAN, 1.32 and 1.34 Å from its heavy neighbours)", "eV": {"r²SCAN": 0.12, "HSE06": 0.12, "PBEsol": 0.06}, "initial-state_part_in_r²SCAN_eV": 0.93, "final-state_part_in_r²SCAN_eV": -0.81}], "in_r²SCAN": {"bader_charge_without_and_with_the_hole_e": [1.06, -0.18], "species'_gain_of_bader_electrons_with_the_hole": 0.09, "correction_for_the_hole's_images_already_included_eV": 2.32}}, {"line": "N 1s", "atom": "N4", "which_is": "N in triazole (which has no bond to the surface), bonded to H, C and N", "atoms_like_it_with_itself": 1, "bond_lengths_ang": {"H": [1.02], "C": [1.33], "N": [1.35]}, "hydrogen_bonds": ["donated to O, 1.92 Å from the H"], "height_over_the_clean_face's_outermost_heavy_atom_ang": -0.3, "binding_energy_eV": {"r²SCAN": 407.38, "HSE06": 407.44, "PBEsol": 407.38}, "shifts": [{"from": "free triazole's N bonded to H, C and N", "eV": {"r²SCAN": -0.26, "HSE06": -0.23, "PBEsol": -0.32}, "initial-state_part_in_r²SCAN_eV": 0.63, "final-state_part_in_r²SCAN_eV": -0.89}], "in_r²SCAN": {"bader_charge_without_and_with_the_hole_e": [-0.89, -0.95], "species'_gain_of_bader_electrons_with_the_hole": 0.11, "correction_for_the_hole's_images_already_included_eV": 2.32}}, {"line": "N 1s", "atom": "N5", "which_is": "N in triazole (which has no bond to the surface), bonded to 2 C", "atoms_like_it_with_itself": 1, "bond_lengths_ang": {"C": [1.33, 1.36]}, "hydrogen_bonds": ["accepted from O, 1.81 Å from the H"], "height_over_the_clean_face's_outermost_heavy_atom_ang": -0.3, "binding_energy_eV": {"r²SCAN": 405.33, "HSE06": 405.37, "PBEsol": 405.4}, "shifts": [{"from": "free triazole's N bonded to 2 C", "eV": {"r²SCAN": 0.32, "HSE06": 0.32, "PBEsol": 0.29}, "initial-state_part_in_r²SCAN_eV": 1.24, "final-state_part_in_r²SCAN_eV": -0.92}], "in_r²SCAN": {"bader_charge_without_and_with_the_hole_e": [-1.29, -1.15], "species'_gain_of_bader_electrons_with_the_hole": 0.11, "correction_for_the_hole's_images_already_included_eV": 2.32}}], "agreement_of_the_functionals": {"shifts_whose_sign_they_agree_on": 4, "shifts_whose_sign_they_disagree_on": 0, "other_shifts_within_0.1_eV_of_zero_in_one_or_more": 1, "their_mean_span": "0.06 eV, or 25% of the shifts' mean size"}, "structure": {"about": "In Å, with z along the outward normal. The atoms with lines are numbered, and the rest of the species and the slab's nearest atoms follow.", "cell_ang": [[12.048, 0.0, 0.0], [-0.184, 12.041, 0.0], [0.0, 0.0, 21.0]], "atoms": ["N1 0.00 0.00 0.00", "C2 -1.21 0.53 0.01", "C3 -1.56 -1.55 0.12", "N4 -0.25 -1.33 0.07", "N5 -2.21 -0.39 0.08", "H -1.37 1.59 -0.03", "H -2.00 -2.53 0.18", "H 0.55 -1.97 0.15", "H -4.01 -0.19 0.05", "H 1.81 0.48 -0.26", "O 2.43 -2.31 0.31", "H 2.74 -1.38 0.29", "O -2.72 2.03 -2.15", "Si 2.72 -3.24 -0.98", "O -4.98 -0.02 -0.07", "O 1.56 -4.37 -0.90", "O 2.78 0.38 -0.14", "O -2.35 4.29 -0.93", "Si -3.51 3.31 -1.47", "O 2.44 -2.37 -2.35", "O -2.95 -0.60 -3.17", "O -4.55 2.61 -0.44"]}, "run_times": ["the ground state of a slab in VASP, in PBEsol and then r²SCAN and then HSE06, with its answer to a field (109 atoms): 834 s on 16 vCPUs (AMD EPYC).", "a core hole of a slab in VASP, in PBEsol and then r²SCAN and then HSE06, 5 runs (109 atoms): 483 to 647 s each on 16 vCPUs (AMD EPYC, Intel Xeon)."]}